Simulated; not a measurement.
{"formula": "LiAg5Br2Cl4", "space_group": "Amm2", "property": "refractive index and optical absorption", "method": {"name": "r²SCAN+rVV10 by independent particles, moved to HSE06's gap, without excitons, local fields, phonons or spin–orbit coupling", "program": "dft", "known_error": "In our tests on 54 crystals with direct gaps over 1.2 eV, it missed the refractive index measured below the gap by 3% on average, while Abbe numbers were about a quarter too high, and absorption near the edge was often only half the measured."}, "notes": ["The onsets share the error of HSE06's gap. In our tests on 80 compounds of Cu or Ag, HSE06 missed the measured gap by 0.35 eV on average, and was usually too narrow.", "The remaining notes are on the crystal's structure and ground state.", "r²SCAN+rVV10 puts Cu's and Ag's filled d levels too high, so such a compound's gap is typically 1 to 2 eV too narrow, and can close."], "structure": {"cell": {"a": 7.89, "b": 11.641, "c": 6.096}, "sites": [["Li", "2a", 0, 0, 0], ["Ag", "2b", 0.5, 0, -0.0394], ["Ag", "8f", 0.2396, 0.2056, 0.5689], ["Br", "4e", 0.5, 0.1628, 0.2815], ["Cl", "4c", 0.224, 0, 0.7492], ["Cl", "4d", 0, 0.1624, 0.2251]], "relaxed_in": "r²SCAN+rVV10", "starting_structure": "a calculated one from the Alexandria database"}, "values": {"refractive_index_at_long_wavelengths": 1.99, "electronic_permittivity": 3.97, "refractive_index_at_589_nm": 2.06, "refractive_index_at_589_nm_by_polarisation": {"along a": 2.09, "along b": 2.03, "along c": 2.05}, "birefringence_at_long_wavelengths": 0.053, "birefringence_at_589_nm": 0.055, "abbe_number": null, "onset_of_direct_absorption_at_1_per_μm_eV": 3.03, "onset_above_band_gap_eV": 0.5, "onset_of_direct_absorption_at_10_per_μm_eV": 4.68, "direct_absorption_at_589_nm_per_μm": 0, "efficiency_of_an_ideal_solar_cell_0.5_μm_thick_by_direct_absorption_percent": 4.2}, "ground_state": {"method": "r²SCAN+rVV10", "program": "dft", "energy_above_hull_meV_per_atom": 53, "magnetic_order": "none"}, "notes_on_the_results": {"notes": ["Every transition is moved up by 0.89 eV, which makes the least direct gap 2.53 eV, as in HSE06. That is also its band gap.", "The transition across r²SCAN+rVV10's least direct gap, at Γ, is forbidden or nearly so: its Kane energy 2|p|²/m is under 0.01 eV. No transition at that point up to 3.0 eV higher has a mean Kane energy of 1 eV.", "Direct absorption that is under 1 per μm, but can still matter in a thick piece, begins at the least direct gap of 2.53 eV.", "Some polarisation reaches 1 per μm at 2.88 eV, and at 3.29 eV all of them do, a spread of 0.41 eV. By axis, it is first reached at 3.29 eV along a, 3.01 eV along b and 2.88 eV along c.", "Up to 10 eV, the mean ε₂, smoothed by 0.1 eV, has peaks of 3.4 at 5.9 eV and 5.4 at 9.2 eV.", "The mean index rises by 0.0572 from 656 to 486 nm, for an Abbe number of 18.5, which doesn't count, since the crystal absorbs at or near those wavelengths.", "Sunlight (AM1.5G) offers 5.9 mA/cm² above the band gap of 2.53 eV, of which a film 500 nm thick on a mirror, with no reflection at its front, absorbs 2.1. With only the radiative loss of a perfect absorber with that gap, a film's efficiency would be 4.2%."]}, "run_times": {"this_property": ["HSE06 single point with band energies (12 atoms, 45 k-points, bands at 6 k-points): 29 s on 16 vCPUs (Intel Xeon).", "r²SCAN+rVV10 single point with independent-particle optics (12 atoms, 72 k-points, 36-point k-mesh for the optics, 123 bands, k·p interpolation between the k-points): 70 s on 4 vCPUs (Intel Xeon).", "r²SCAN+rVV10 single point with independent-particle optics (12 atoms, 72 k-points, 1 k-point for the optics, 21 empty bands): 52 s on 4 vCPUs (Intel Xeon).", "Together these used 16 vCPU-minutes."]}}